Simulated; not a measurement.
{"formula": "Cs3NpSe4", "space_group": "Cmmm", "property": "band gap", "method": {"name": "HSE06, without phonons or spin–orbit coupling", "program": "dft", "known_error": "We have no test on such magnets, and in our tests on four magnetic dioxides of actinides HSE06 missed the measured gap by 0.3 eV on average."}, "notes": ["Whether the gap is direct is judged in the zone of the magnetic cell, which is 4 times as large as the crystal's primitive cell and folds its bands.", "Spin–orbit coupling, which is left out, splits a partly filled f shell, and may change this gap markedly.", "The remaining notes are on the crystal's structure and ground state.", "A partly filled 5f shell has several states in r²SCAN, and a calculation can end in one that is up to 0.1 eV per atom above the lowest, with another gap and another ranking of the magnetic orders.", "The ground state's moments on neptunium are the spins alone, without the orbital moments that spin–orbit coupling brings. The real moments on neptunium, and their order, may be quite different, or they may vanish.", "r²SCAN puts the filled 5f levels of neptunium too high and the empty ones too low, so the real gap may be much wider than r²SCAN's.", "r²SCAN+rVV10 can choose the wrong magnetic order, or give one to a crystal that really has none."], "caution": "The crystal's structure or ground state is in some doubt; see the notes after the results.", "structure": {"cell": {"a": 9.945, "b": 14.046, "c": 4.411}, "sites": [["Cs", "2a", 0, 0, 0], ["Cs", "4f", 0.25, 0.25, 0.5], ["Np", "2b", 0.5, 0, 0], ["Se", "4h", 0.3091, 0, 0.5], ["Se", "4i", 0, 0.3125, 0]], "relaxed_in": "r²SCAN+rVV10", "starting_structure": "a calculated one from the Alexandria database"}, "values": {"band_gap_eV": 0.94, "gap_type": "indirect", "least_direct_gap_eV": 0.97, "band_gap_with_spin_orbit_eV": null}, "ground_state": {"method": "r²SCAN+rVV10", "program": "dft", "energy_above_hull_meV_per_atom": 99, "band_gap_eV": 0.62, "band_gap_with_spin_orbit_eV": 0.63, "magnetic_order": "antiferromagnetic"}, "notes_on_the_results": {"notes": ["HSE06 with spin–orbit coupling isn't set up here for magnets. The change that the coupling makes in r²SCAN+rVV10 would leave a gap of 0.95 eV, but what it does to this partly filled shell there needn't hold in HSE06.", "The remaining notes are on the crystal's structure and ground state.", "The ground state's band edges weren't searched for again with spin–orbit coupling, so its gap with that may be too wide."]}, "run_times": {"this_property": ["HSE06 single point with band energies, 2 runs (32 atoms, 6 k-points, bands at 2 k-points, spin-polarised): 2.2 to 5.4 h each on 32 vCPUs (Intel Xeon).", "PBEsol+U single point, 2 runs (32 atoms, 6 k-points, spin-polarised): 2.4 to 6.9 min each on 4 vCPUs (Intel Xeon).", "PBEsol+U single point (32 atoms, 6 k-points, spin-polarised): 4.3 min on 16 vCPUs (AMD EPYC).", "PBEsol+U search for the lowest filling of the orbitals (32 atoms, 6 k-points, spin-polarised, light settings): 8.7 min on 16 vCPUs (Intel Xeon).", "Together these used 246 vCPU-hours."]}}